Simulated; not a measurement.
{"formula": "NiSi2", "space_group": "Fm-3m", "property": "dilute substitutional solute", "of": {"solute": "Ti"}, "method": {"name": "r²SCAN supercell, relaxed in a fixed cell and corrected for its strain", "program": "dft", "known_error": "In pure non-magnetic metals, plain r²SCAN missed 22 measured heats of solution by 0.13 eV on average and up to 0.5, 32 changes of volume by 0.6 Å³ and up to 3.8, with transition metals' the worst, and 18 bindings with a vacancy by 0.07 eV and up to 0.2, and all three heats at saturation were 0.3 to 0.7 eV too high; no compound was checked."}, "notes": ["One atom of Ti took the place of one of Si or Ni in a supercell of 48 atoms that repeats every 9.3 Å, and the atoms were relaxed in the fixed cell. Each of two unlike sites was calculated.", "No site between the atoms was calculated. Each relaxation kept its starting symmetry, so a lower form with less would have been missed. Zero-point motion and the entropy of vibrations are left out."], "structure": {"cell": {"a": 5.384}, "sites": [["Ni", "4a", 0, 0, 0], ["Si", "8c", 0.25, 0.25, 0.25]], "relaxed_in": "r²SCAN", "starting_structure": "a measured one from the Crystallography Open Database"}, "values": {"replaces": "Si", "heat_of_solution_from_its_element_eV": -0.77, "chemical_potential_of_the_replaced_atom_for_that_heat_from_its_element_eV": -0.1, "heat_of_solution_at_saturation_eV": 0.93, "change_of_volume_Å3_per_solute_atom": 3.9, "strongest_binding_with_a_neighbouring_vacancy_that_is_not_rare_at_that_chemical_potential_eV": -0.39, "that_vacancy_is_of": "Si"}, "ground_state": {"method": "r²SCAN", "program": "dft", "energy_above_hull_meV_per_atom": 0, "magnetic_order": "none"}, "notes_on_the_results": {"notes": ["Its heat of solution on Si is −0.77 eV, counted from ω-Ti (space group P6/mmm, lower in r²SCAN than its usual form), so dissolving it gives off heat. That is for the growth of the host that favours the solute most, with a chemical potential, counted from the element at 0 K, of −0.10 eV for Si, in equilibrium with solid NiSi from the Materials Project. It would be 0.85 eV on Ni, in the growth that favours each. So those differences aren't site preferences. In a growth in which the host is poorest in Si, the Ti prefers the site of Si to that of Ni by 1.84 eV. In a growth in which the host is poorest in Ni, the Ti prefers the site of Si to that of Ni by 1.52 eV. At saturation the heat on Si is 0.93 eV, with chemical potentials, counted from the elements at 0 K, of −1.70 eV for Ti and −0.10 eV for Si, in equilibrium with solid Ti₂Ni₃Si₄ (structure by analogy). That heat depends on how stable solid Ti₂Ni₃Si₄ really is, for which only a predicted structure was used. The higher that is, the less dissolves.", "Relaxing moves the nearest atoms: 4 Ni by 0.07 Å outwards on average; 6 Si by under 0.01 Å on average. By the cell's stress and the host's bulk modulus, each atom of Ti would swell the crystal by 3.9 Å³, or 30% of a mean atom's volume. The Ti has next to no moment.", "Its binding energy with a vacancy of Si at 2.69 Å is −0.39 eV, so they repel. There the Ti, which is on Si, moves 0.24 Å towards the empty site. With other neighbours it is 0.44 eV for Ni at 2.33 Å. Each is counted from the solute and the vacancy in cells of their own, with every cell corrected for its strain. A lone vacancy takes 0.14 eV on Si and 1.73 eV on Ni, in the growth for which the heat of solution is given. A kind that takes over 0.3 eV more than the cheapest is rare, and its binding doesn't count."]}, "run_times": {"this_property": ["Choice of a supercell: 4 s on 16 vCPUs (AMD EPYC).", "r²SCAN single point, 3 runs (3 atoms, 5,488 k-points): 6 to 7 s each on 4 vCPUs, summing to 19 s.", "r²SCAN single point, 14 runs: from 15 s (47 atoms, 3×3×3 k-mesh, spin-polarised) to 2.5 min (47 atoms, 7×7×7 k-mesh) on 16 vCPUs, summing to 10 min.", "r²SCAN relaxation in a fixed cell, 12 runs (3×3×3 k-mesh): from 10 s (47 atoms, 5 steps) to 32 s (48 atoms, 4 steps) on 16 vCPUs, summing to 4.1 min.", "Together these used 3.9 vCPU-hours.", "Its runs, timed or not, include those on the perfect crystal, but not any shared ones behind its elements' energies and its competing phases."]}}